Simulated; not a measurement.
{"title": "AsH₃(g) + Cl* → AsH₂* + HCl(g), at a surface Ge atom next to Ge on Cl-covered Si(001)-2×1", "sort": "exchange with a surface group", "process": "epitaxy on Si from the vapour, or its doping, pretreatment or contamination", "equation": "AsH₃(g) + Cl* → AsH₂* + HCl(g)", "surface": "Cl-covered Si(001)-2×1: rows of dimers, eight to a cell. Each dangling bond bears Cl. The site is the two atoms of one dimer (Ge and Ge), which each bear Cl. The step takes place at the first of those two atoms. In the equation, * marks a group on the surface.", "molecules": ["arsine"], "series": [{"series": "exchange with a surface group, as the reaction changes (crystal: Si; face: (001)-2×1; cover of the other sites: Cl; at a surface Ge atom next to Ge)", "what_changes": "the reaction", "here": "AsH₃(g) + Cl* → AsH₂* + HCl(g)"}, {"series": "exchange with a surface group, as the site's atoms change (reaction: AsH₃(g) + Cl* → AsH₂* + HCl(g); crystal: Si; face: (001)-2×1; cover of the other sites: Cl)", "what_changes": "the site's atoms", "here": "at a surface Ge atom next to Ge"}], "method": {"slab": "The slab has 7 atomic layers, and was built at the bulk's r²SCAN+rVV10 lattice constants. Its lowest two layers are held, as is the underside's ending of H. The top's reconstruction and cover were chosen, and weren't tested against others. For this record DFT relaxed all but the 64 held atoms of the slab's 160 (Ge₂Si₁₁₀H₃₂Cl₁₆), in a periodic cell of 15.37 by 15.37 Å at 90° (2.36 nm²) that is 27.5 Å high.", "dft": "Plane-wave PAW DFT in our DFT code, with a cutoff of 510 eV (around which the plane waves fade out), the single k-point (0.25, 0.25), Gaussian smearing of 0.02 eV and a dipole correction. Each gas is one molecule in a box, at the same cutoff. Structures were converged on r²SCAN+rVV10's own forces, to 0.03 eV/Å unless a doubt says otherwise, by our optimiser, in which a learned potential only chooses the next point. Each energy is then a single point with a search for lower electronic states, magnetic ones included. The values in HSE06-D3(BJ), rev-vdW-DF2, RPBE and ωB97M-V are such single points on r²SCAN+rVV10's structures, and not those methods' own minima or saddles. RPBE has no dispersion term, so can put a state that dispersion binds, as it does a large adsorbed molecule, far too high.", "search": "Paths were searched with the potential PET-MAD (PET-MAD-S 1.6, learned from r²SCAN without spin), with D3(BJ) added. From 1 choice of reacting atoms it relaxed 103 poses with the bonds half made, tried to climb from 9 of them to saddles, and drove the bonds from 10 other starts, and found 18 paths, repeats included. 3 of the lowest paths were then tried in DFT. The record gives one that runs downhill from the gas if there is one, and otherwise the lowest, preferring those without side reactions. Each saddle has a negative curvature in DFT, and was followed down on both sides. A lower path, or another reaction altogether, may exist. Any barrier between the gas and the path's start wasn't searched for in DFT.", "clusters": "A value “on a cluster” is the slab's in ωB97M-V, plus the named method's less ωB97M-V's on H12AsClGe2Si2, which is cut from each structure around the reacting atoms, with H on its 9 cut bonds. A gas is its own cluster. Those runs are our DFT code's, all-electron and scalar-relativistic, with the functionals in x2c-TZVPPall with added diffuse functions, and with no counterpoise correction. CCSD(T) is on restricted Hartree–Fock orbitals, with a frozen core and frozen natural orbitals, in x2c-TZVPPall, and MP2 adds the step to x2c-QZVPPall with diffuse functions, without extrapolating. Whatever the cluster leaves out, such as most of a molecule's binding by dispersion, stays the hybrid's. As a test of the cut, the change from r²SCAN+rVV10 to ωB97M-V in the barrier differs by 0.16 eV between cluster and slab, or 20% of that value.", "zero_point_terms": "They are harmonic, from the vibrations of 9 atoms at and around the reacting bonds, with all the others held. Each is for r²SCAN+rVV10's own states, and needn't suit a method whose value is between others.", "warnings": "The optimiser's points go through the program's interface for dynamics, which can warn of a trajectory's energy whenever the search jumps to an unrelated structure. A real change of electronic state at a given structure shows against its single point, and is then listed as a doubt."}, "known_errors": ["This sort of step hasn't been checked against measurements. Where 17 of our saddles' energies from the gas were set against experiments, mostly for small molecules on silicon and metals, r²SCAN+rVV10 was off by 0.38 eV on average (70% of their mean size), and too low in 16. On the same structures the error was 0.30 eV (55%) in rev-vdW-DF2, 0.28 eV (51%) in RPBE.", "In 94 random steps of this kind, a second search with two to four times the tries found a path more than 0.1 eV lower, or one with no barrier, in 6, where barriers averaged 1.0 eV. Six slower ones hadn't ended, and neither search can find a mechanism that wasn't among its routes.", "On our structures, mostly of non-metals, VASP's single points repeated 133 of r²SCAN+rVV10's barriers to 0.008 eV on average (1% of their mean size), and 159 reaction energies to 0.012 eV (1%). A finer k-mesh moved such values by under 0.01 eV on average (under 1%), and by 0.17 eV at most.", "Energies are electronic ones, extrapolated to no smearing, with no zero-point, thermal or entropy terms and no spin–orbit coupling. They hold for this slab and coverage, and the slab's size wasn't varied for this case."], "doubts": ["Some of these results are doubtful; see the notes after them."], "reacting_bonds": {"site_and_mechanism": "the two bonds swap partners", "bonds_to_form": ["As161–Ge11", "H162–Cl159"], "bonds_to_break": ["As161–H162", "Ge11–Cl159"]}, "outcome": "Two saddles were found on the path.", "values": [{"quantity": "barrier", "definition": "The energy of saddle 2 less that of the path's start. It's the path's largest rise from a minimum to a later saddle.", "eV": {"r²SCAN+rVV10": 0.79, "CCSD(T) on a cluster": 0.86, "HSE06-D3(BJ)": 0.69, "rev-vdW-DF2": 0.79, "RPBE": 1.57, "ωB97M-V": 0.87}, "agreement": "The slab's 4 methods with dispersion span 0.18 eV, or 23% of r²SCAN+rVV10's value.", "zero_point_term_to_add_eV": {"r²SCAN+rVV10": -0.02}}, {"quantity": "saddle's energy from the gas", "definition": "The energy of saddle 2 less that of the reactants apart. It's negative where the saddle lies below the gas's level.", "eV": {"r²SCAN+rVV10": 0.66, "CCSD(T) on a cluster": 0.71, "HSE06-D3(BJ)": 0.5, "rev-vdW-DF2": 0.67, "RPBE": 1.64, "ωB97M-V": 0.72}, "agreement": "The slab's 4 methods with dispersion agree on the sign, and span 0.22 eV, or 33% of r²SCAN+rVV10's value. RPBE, without dispersion, has the same sign as r²SCAN+rVV10.", "zero_point_term_to_add_eV": {"r²SCAN+rVV10": -0.01}}, {"quantity": "reverse barrier", "definition": "The energy of saddle 2 less that of the path's end. It's the largest such rise on the way back from the path's end.", "eV": {"r²SCAN+rVV10": 0.52, "CCSD(T) on a cluster": 0.68, "HSE06-D3(BJ)": 0.49, "rev-vdW-DF2": 0.51, "RPBE": 0.57, "ωB97M-V": 0.65}, "agreement": "The slab's 4 methods with dispersion span 0.16 eV, or 31% of r²SCAN+rVV10's value.", "zero_point_term_to_add_eV": {"r²SCAN+rVV10": -0.06}}, {"quantity": "largest rise", "definition": "Each method's own largest rise from one state to a later one, between the reactants and the products, among the states that it calculated. In r²SCAN+rVV10 it's from the path's start to saddle 2.", "eV": {"r²SCAN+rVV10": 0.79, "CCSD(T) on a cluster": 0.86, "HSE06-D3(BJ)": 0.69, "rev-vdW-DF2": 0.79, "RPBE": 1.64, "ωB97M-V": 0.87}, "agreement": "The slab's 4 methods with dispersion span 0.18 eV, or 23% of r²SCAN+rVV10's value.", "zero_point_term_to_add_eV": {"r²SCAN+rVV10": -0.02}}, {"quantity": "adsorption energy", "definition": "The energy of the path's start less that of the reactants apart. It's negative where the gas binds, before it reacts. Only places near the reacting sites were searched.", "eV": {"r²SCAN+rVV10": -0.13, "CCSD(T) on a cluster": -0.15, "HSE06-D3(BJ)": -0.19, "rev-vdW-DF2": -0.13, "RPBE": 0.07, "ωB97M-V": -0.15}, "agreement": "The slab's 4 methods with dispersion agree on the sign, and span 0.06 eV, or 46% of r²SCAN+rVV10's value. RPBE, without dispersion, has the opposite sign to r²SCAN+rVV10.", "zero_point_term_to_add_eV": {"r²SCAN+rVV10": 0.01}}, {"quantity": "reaction energy", "definition": "The energy of the products apart less that of the reactants apart. It's negative where the step releases energy. The surface after was relaxed from this path's end, and may not be in its lowest form.", "eV": {"r²SCAN+rVV10": -0.03, "CCSD(T) on a cluster": -0.14, "HSE06-D3(BJ)": -0.17, "rev-vdW-DF2": -0.05, "RPBE": 0.1, "ωB97M-V": -0.07}, "agreement": "The slab's 4 methods with dispersion agree on the sign, and span 0.14 eV.", "zero_point_term_to_add_eV": {"r²SCAN+rVV10": 0.0}}, {"quantity": "reaction energy before anything leaves", "definition": "The energy of the path's end less that of the reactants apart.", "eV": {"r²SCAN+rVV10": 0.15, "CCSD(T) on a cluster": 0.03, "HSE06-D3(BJ)": 0.01, "rev-vdW-DF2": 0.16, "RPBE": 1.07, "ωB97M-V": 0.06}, "agreement": "The slab's 4 methods with dispersion agree on the sign, and span 0.15 eV, or 100% of r²SCAN+rVV10's value. RPBE, without dispersion, has the same sign as r²SCAN+rVV10.", "zero_point_term_to_add_eV": {"r²SCAN+rVV10": 0.06}}, {"quantity": "desorption energy of what leaves", "definition": "The energy of the products apart less that of the path's end. It includes the surface's relaxation afterwards, and no barrier to it was searched for.", "eV": {"r²SCAN+rVV10": -0.17, "CCSD(T) on a cluster": -0.16, "HSE06-D3(BJ)": -0.17, "rev-vdW-DF2": -0.21, "RPBE": -0.98, "ωB97M-V": -0.14}, "agreement": "The slab's 4 methods with dispersion agree on the sign, and span 0.07 eV, or 41% of r²SCAN+rVV10's value. RPBE, without dispersion, has the same sign as r²SCAN+rVV10.", "zero_point_term_to_add_eV": {"r²SCAN+rVV10": -0.06}}], "rate_constants": {"about": "log₁₀ of rates in s⁻¹ over one saddle at one site, by harmonic transition-state theory. Each takes its method's energies, and r²SCAN+rVV10's quantum vibrations of the atoms that the zero-point terms cover, with those under 50 cm⁻¹ raised to that. The spread is that of the methods with dispersion. It isn't the whole error, since tunnelling, other paths, anharmonic motion and the other atoms' entropy are left out. None is given where a barrier is too low for the theory, or from a molecule that the method binds by under 3kT. They haven't been checked against measurements, and aren't rates of growth or etching.", "tables": [{"of": "From the gas over saddle 2. It's for a free site and an ideal gas at 1 Torr, and holds while adsorbed molecules mostly desorb again. None is given where they would mostly fill the site.", "rates": [{"celsius": 400, "log10_per_second": {"r²SCAN+rVV10": -3.1, "CCSD(T) on a cluster": -3.4, "HSE06-D3(BJ)": -1.9, "rev-vdW-DF2": -3.1, "RPBE": -10.4, "ωB97M-V": -3.5}, "spread_in_decades": 1.6}, {"celsius": 600, "log10_per_second": {"r²SCAN+rVV10": -1.8, "CCSD(T) on a cluster": -2.1, "HSE06-D3(BJ)": -0.9, "rev-vdW-DF2": -1.8, "RPBE": -7.4, "ωB97M-V": -2.1}, "spread_in_decades": 1.2}, {"celsius": 800, "log10_per_second": {"r²SCAN+rVV10": -1.0, "CCSD(T) on a cluster": -1.2, "HSE06-D3(BJ)": -0.2, "rev-vdW-DF2": -1.0, "RPBE": -5.5, "ωB97M-V": -1.2}, "spread_in_decades": 1.0}, {"celsius": 1000, "log10_per_second": {"r²SCAN+rVV10": -0.3, "CCSD(T) on a cluster": -0.5, "HSE06-D3(BJ)": 0.3, "rev-vdW-DF2": -0.3, "RPBE": -4.2, "ωB97M-V": -0.5}, "spread_in_decades": 0.8}]}, {"of": "From the path's start over saddle 2. The molecule can desorb instead, so this doesn't rank gases by how readily they react.", "rates": [{"celsius": 400, "log10_per_second": {"r²SCAN+rVV10": null, "CCSD(T) on a cluster": null, "HSE06-D3(BJ)": 5.6, "rev-vdW-DF2": null, "RPBE": null, "ωB97M-V": null}}]}]}, "notes": ["Where two minima follow each other on the path, the saddle between them wasn't located. They can differ in conformation or in bonding."], "states": {"about": "All of these are r²SCAN+rVV10's, unless a key names another method. An atom's number is its place in the cell, and a bonded neighbour is any atom within about 1.3 times the sum of the covalent radii, which at a saddle can be a mere contact. Energies count from the surface before the step, with any arriving gas far away. An imaginary wavenumber is from DFT's curvature along a direction that the optimiser's model gave, so its size is a lower limit. Stiff vibrations are the harmonic ones above 1300 cm⁻¹, of the atoms around the reacting bonds alone. Bader's charges are left out where their basins were doubtful, and on a slab with covalent bonds between like atoms, where their signs can mislead. Löwdin's are on another scale, and are too positive by the electrons that their orbitals miss, as their mean shows. A slab's gap and edges are those of the whole thin slab at its k-points, surface states and underside included, so they aren't the material's own. Those points omit Γ, so they can overstate even the slab's gap, and serve only to compare states. Where a molecule has no bound empty level, its LUMO is a state of its box. The dipole is the whole cell's, and is positive where its positive end is on top.", "in_order": [{"state": "the surface before the step", "is": "a minimum", "lengths_Å": {"Ge11–Cl159": 2.16}, "bonded_neighbours_Å": {"Ge11": "Cl159 2.16, Si23 2.40, Si27 2.40, Ge12 2.50", "Cl159": "Ge11 2.16"}, "loewdin_charges_e": {"Ge11": 0.28, "Cl159": -0.21, "mean of all atoms": 0.04}, "gap_eV": {"r²SCAN+rVV10": 1.85, "HSE06-D3(BJ)": 2.32}, "band_edges_from_the_vacuum_eV": {"r²SCAN+rVV10": {"highest_filled": -6.45, "lowest_empty": -4.6}, "HSE06-D3(BJ)": {"highest_filled": -6.78, "lowest_empty": -4.47}}, "dipole_e_Å": -1.29}, {"state": "the arriving gas", "is": "a molecule of AsH₃", "lengths_Å": {"As161–H162": 1.52}, "stiff_vibrations_per_cm": [2189, 2204, 2204], "bonded_neighbours_Å": {"As161": "H164 1.52, H163 1.52, H162 1.52", "H162": "As161 1.52"}, "loewdin_charges_e": {"As161": 0.09, "H162": 0.03, "mean of all atoms": 0.04}, "homo_lumo_gap_eV": {"r²SCAN+rVV10": 6.79, "HSE06-D3(BJ)": 6.85}}, {"state": "the path's start", "is": "a minimum", "energy_eV": -0.13, "lengths_Å": {"As161–Ge11": 5.31, "H162–Cl159": 3.41, "As161–H162": 1.52, "Ge11–Cl159": 2.16}, "stiff_vibrations_per_cm": [2174, 2186, 2203], "bonded_neighbours_Å": {"Ge11": "Cl159 2.16, Si27 2.40, Si23 2.40, Ge12 2.50", "Cl159": "Ge11 2.16", "As161": "H162 1.52, H164 1.52, H163 1.52", "H162": "As161 1.52"}, "loewdin_charges_e": {"Ge11": 0.27, "Cl159": -0.22, "As161": 0.07, "H162": 0.03, "mean of all atoms": 0.04}, "gap_eV": {"r²SCAN+rVV10": 1.85, "HSE06-D3(BJ)": 2.31}, "dipole_e_Å": -1.29}, {"state": "saddle 1", "is": "a saddle", "energy_eV": 0.51, "lengths_Å": {"As161–Ge11": 2.57, "H162–Cl159": 3.42, "As161–H162": 1.5, "Ge11–Cl159": 2.61}, "angles_deg": {"H162–As161–Ge11": 111, "Cl159–Ge11–As161": 72, "As161–H162–Cl159": 63, "Ge11–Cl159–H162": 67}, "imaginary_wavenumber_per_cm": 51, "stiff_vibrations_per_cm": [2255, 2296, 2324], "bonded_neighbours_Å": {"Ge11": "Si27 2.39, Si23 2.39, Ge12 2.53, As161 2.57, Cl159 2.61", "Cl159": "Ge11 2.61", "As161": "H163 1.49, H162 1.50, H164 1.50, Ge11 2.57", "H162": "As161 1.50"}, "loewdin_charges_e": {"Ge11": 0.17, "Cl159": -0.46, "As161": 0.44, "H162": 0.07, "mean of all atoms": 0.04}, "gap_eV": {"r²SCAN+rVV10": 1.74, "HSE06-D3(BJ)": 2.19}, "dipole_e_Å": -0.78}, {"state": "intermediate 1", "is": "a minimum", "energy_eV": 0.29, "lengths_Å": {"As161–Ge11": 2.48, "H162–Cl159": 3.1, "As161–H162": 1.49, "Ge11–Cl159": 3.25}, "other_bonds_since_the_reactants": "Si23–Cl159 formed"}, {"state": "intermediate 2", "is": "a minimum", "energy_eV": 0.29, "lengths_Å": {"As161–Ge11": 2.48, "H162–Cl159": 3.05, "As161–H162": 1.49, "Ge11–Cl159": 3.25}, "other_bonds_since_the_reactants": "Si23–Cl159 formed"}, {"state": "saddle 2", "is": "a saddle", "energy_eV": 0.66, "lengths_Å": {"As161–Ge11": 2.43, "H162–Cl159": 1.78, "As161–H162": 1.6, "Ge11–Cl159": 3.65}, "angles_deg": {"H162–As161–Ge11": 98, "Cl159–Ge11–As161": 60, "As161–H162–Cl159": 145, "Ge11–Cl159–H162": 57}, "imaginary_wavenumber_per_cm": 370, "stiff_vibrations_per_cm": [1464, 2267, 2300], "bonded_neighbours_Å": {"Ge11": "Si27 2.39, Si23 2.40, As161 2.43, Ge12 2.48", "Cl159": "none", "As161": "H163 1.49, H164 1.50, H162 1.60, Ge11 2.43", "H162": "As161 1.60"}, "loewdin_charges_e": {"Ge11": 0.01, "Cl159": -0.41, "As161": 0.38, "H162": 0.13, "mean of all atoms": 0.04}, "gap_eV": {"r²SCAN+rVV10": 1.84, "HSE06-D3(BJ)": 2.31}, "dipole_e_Å": -0.8}, {"state": "the path's end", "is": "a minimum", "energy_eV": 0.15, "lengths_Å": {"As161–Ge11": 2.44, "H162–Cl159": 1.31, "As161–H162": 3.31, "Ge11–Cl159": 3.64}, "stiff_vibrations_per_cm": [2160, 2178, 2549], "bonded_neighbours_Å": {"Ge11": "Si27 2.40, Si23 2.41, As161 2.44, Ge12 2.49", "Cl159": "H162 1.31", "As161": "H164 1.52, H163 1.52, Ge11 2.44", "H162": "Cl159 1.31"}, "loewdin_charges_e": {"Ge11": 0.03, "Cl159": -0.18, "As161": 0.1, "H162": 0.23, "mean of all atoms": 0.04}, "gap_eV": {"r²SCAN+rVV10": 1.85, "HSE06-D3(BJ)": 2.32}, "dipole_e_Å": -1.06}, {"state": "the surface after the step", "is": "a minimum", "lengths_Å": {"As161–Ge11": 2.44}, "stiff_vibrations_per_cm": [2178, 2190], "bonded_neighbours_Å": {"Ge11": "Si27 2.40, Si23 2.40, As161 2.44, Ge12 2.50", "As161": "H164 1.52, H163 1.52, Ge11 2.44"}, "loewdin_charges_e": {"Ge11": 0.03, "As161": 0.1, "mean of all atoms": 0.04}, "gap_eV": {"r²SCAN+rVV10": 1.85, "HSE06-D3(BJ)": 2.32}, "band_edges_from_the_vacuum_eV": {"r²SCAN+rVV10": {"highest_filled": -6.3, "lowest_empty": -4.45}, "HSE06-D3(BJ)": {"highest_filled": -6.62, "lowest_empty": -4.31}}, "dipole_e_Å": -1.09}, {"state": "the leaving gas", "is": "a molecule of HCl", "lengths_Å": {"H162–Cl159": 1.28}, "stiff_vibrations_per_cm": [2970], "bonded_neighbours_Å": {"Cl159": "H162 1.28", "H162": "Cl159 1.28"}, "loewdin_charges_e": {"Cl159": -0.19, "H162": 0.28, "mean of all atoms": 0.05}, "homo_lumo_gap_eV": {"r²SCAN+rVV10": 7.77, "HSE06-D3(BJ)": 8.29}}]}, "structures": {"about": "Positions in Å of the reacting groups and the atoms that hold them, with the vacuum along +z. The slab is periodic in its plane, so two bonded atoms may be printed a cell apart. The minima and saddles are r²SCAN+rVV10's.", "the path's start": "Ge11 8.36 7.69 15.00; Ge12 10.86 7.69 15.00; Si23 7.77 5.72 13.76; Si27 7.77 9.65 13.77; Cl159 7.61 7.68 17.02; As161 9.57 9.46 19.85; H162 9.61 7.95 19.77; H163 8.34 9.43 20.74; H164 10.48 9.46 21.07", "saddle 1": "Ge11 8.33 7.69 15.00; Ge12 10.86 7.69 14.95; Si23 7.79 5.72 13.74; Si27 7.77 9.65 13.76; Cl159 5.95 7.02 15.80; As161 8.23 8.10 17.53; H162 8.28 6.81 18.29; H163 6.93 8.67 17.98; H164 9.23 8.94 18.27", "saddle 2": "Ge11 8.45 7.71 14.97; Ge12 10.93 7.69 14.95; Si23 7.75 5.71 13.86; Si27 7.77 9.66 13.76; Cl159 5.69 5.53 15.94; As161 7.73 7.63 17.29; H162 6.56 6.54 17.11; H163 7.31 8.97 17.79; H164 8.89 7.28 18.16", "the path's end": "Ge11 8.40 7.73 15.14; Ge12 10.88 7.69 14.96; Si23 7.79 5.76 13.89; Si27 7.79 9.62 13.78; Cl159 5.86 5.65 16.72; As161 7.87 8.07 17.50; H162 4.97 6.59 16.91; H163 9.13 8.90 17.65; H164 8.61 6.79 17.86"}, "notes_on_the_results": {"doubts": ["The products apart lie below the path's end, so the surface or the molecule has rearranged, and the desorption energy is no plain binding energy."]}, "run_times": ["relaxations with the learned potential PET-MAD and D3(BJ) (160 atoms): 29 s on 8 vCPUs (AMD EPYC).", "search for the step's paths with the learned potential PET-MAD and D3(BJ) (164 atoms): 3,648 s on 16 vCPUs (AMD EPYC).", "r²SCAN+rVV10 relaxation in our DFT code, with the learned potential PET-MAD choosing the steps, 4 runs (160 to 164 atoms): 53 to 109 s each on 16 vCPUs (AMD EPYC, Intel Xeon).", "r²SCAN+rVV10 single point in our DFT code, with a search for lower electronic states, 10 runs (160 to 164 atoms): 98 to 421 s each on 16 vCPUs (AMD EPYC, AMD EPYC 9755, Intel Xeon).", "r²SCAN+rVV10 relaxation of a molecule in our DFT code, with the learned potential PET-MAD choosing the steps, 2 runs (2 to 4 atoms): 14 to 33 s each on 8 vCPUs (AMD EPYC, Intel Xeon).", "r²SCAN+rVV10 single point of a molecule in our DFT code, with a search for lower electronic states, 2 runs (2 to 4 atoms): 15 to 33 s each on 8 vCPUs (AMD EPYC, Intel Xeon).", "r²SCAN+rVV10 search for saddles and their ends in our DFT code, with the learned potential PET-MAD choosing the steps (164 atoms): 2,674 s on 16 vCPUs (Intel Xeon).", "rev-vdW-DF2 single point of a molecule in our DFT code, with a search for lower electronic states, 2 runs (2 to 4 atoms): 11 to 12 s each on 8 vCPUs (AMD EPYC, Intel Xeon).", "RPBE single point of a molecule in our DFT code, with a search for lower electronic states, 2 runs (2 to 4 atoms): 6 to 7 s each on 8 vCPUs (AMD EPYC, Intel Xeon).", "HSE06-D3(BJ) single point of a molecule in our DFT code, with a search for lower electronic states, 2 runs (2 to 4 atoms): 11 to 12 s each on 8 vCPUs (AMD EPYC, Intel Xeon).", "ωB97M-V single point of a molecule in our DFT code, with a search for lower electronic states, 2 runs (2 to 4 atoms): 36 to 40 s each on 8 vCPUs (AMD EPYC, Intel Xeon).", "rev-vdW-DF2 single point in our DFT code, with a search for lower electronic states (160 atoms): 111 s on 16 vCPUs (AMD EPYC).", "RPBE single point in our DFT code, with a search for lower electronic states (160 atoms): 87 s on 16 vCPUs (AMD EPYC).", "HSE06-D3(BJ) single point in our DFT code, with a search for lower electronic states (160 atoms): 21 s on one H200.", "ωB97M-V single point in our DFT code, with a search for lower electronic states (160 atoms): 74 s on one H200.", "rev-vdW-DF2 single points on 5 structures in our DFT code, with a search for lower electronic states (164 atoms): 846 s on 16 vCPUs (Intel Xeon).", "RPBE single points on 5 structures in our DFT code, with a search for lower electronic states (164 atoms): 504 s on 16 vCPUs (AMD EPYC).", "HSE06-D3(BJ) single points on 5 structures in our DFT code, with a search for lower electronic states (164 atoms): 3,900 s on 16 vCPUs (AMD EPYC).", "a run of our DFT code that needed more memory (162 atoms): 1,501 s on 16 vCPUs (Intel Xeon).", "ωB97M-V single points on 5 structures in our DFT code, with a search for lower electronic states (164 atoms): 8,707 s on 32 vCPUs (AMD EPYC).", "r²SCAN+rVV10 force constants by finite differences in our DFT code, 6 runs (160 to 164 atoms): 524 to 1,437 s each on 16 vCPUs (AMD EPYC, Intel Xeon).", "r²SCAN+rVV10 force constants by finite differences in our DFT code, 2 runs (2 to 4 atoms): 33 to 38 s each on 8 vCPUs (AMD EPYC, Intel Xeon).", "single points of a molecule or a capped cluster in HSE06-D3(BJ), ωB97M-V, r²SCAN+rVV10, in a triple-zeta basis, in our DFT code, 8 runs (2 to 18 atoms): 3 to 21 s each on 8 vCPUs (AMD EPYC).", "CCSD(T) of a molecule or a capped cluster in a triple-zeta basis, with MP2 in a quadruple-zeta one, in our DFT code, 6 runs (14 to 18 atoms): 53 to 157 s each on 16 vCPUs (AMD EPYC, Intel Xeon).", "CCSD(T) of a molecule or a capped cluster in a triple-zeta basis, with MP2 in a quadruple-zeta one, in our DFT code, 2 runs (2 to 4 atoms): 5 to 6 s each on 8 vCPUs (AMD EPYC)."]}